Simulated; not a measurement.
{"formula": "Ag2MnGeS4", "space_group": "I-4", "property": "electronic permittivity and Born charges", "method": {"name": "HSE06 perturbation theory, with the ions held, on the structure from r²SCAN, in its magnetic order", "program": "dft", "known_error": "In our tests of HSE06 on 15 magnetic insulators, beside four in which it gave no value or didn't finish, the electronic permittivity was typically 6% from the measured one, and no crystal's mean error was much over 10%, except in two compounds of Eu, whose values were 20 and 51% too high."}, "notes": ["The indices and the reflectance, at normal incidence, hold well below the gap and above the vibrations, and the polarisability is by Clausius and Mossotti's relation. A single permittivity is a mean over directions, and the single index and the reflectance follow from the mean electronic permittivity. The principal indices are listed lowest first, and the birefringence is their spread.", "Tensors have x along a and y in the plane of a and b, and a Born tensor is that of the atom at its site's listed position, with a row for each direction of the field. An element's sites are numbered in the structure's order.", "The structure's stability wasn't tested in HSE06.", "The remaining notes are on the crystal's structure and ground state.", "r²SCAN can choose the wrong magnetic order, or give one to a crystal that really has none."], "caution": "The crystal's structure or ground state is in some doubt; see the notes after the results.", "structure": {"cell": {"a": 5.735, "c": 10.742}, "sites": [["Ag", "2a", 0, 0, 0], ["Ag", "2c", 0, 0.5, 0.25], ["Mn", "2b", 0, 0, 0.5], ["Ge", "2d", 0, 0.5, 0.75], ["S", "8g", 0.2147, 0.2654, 0.6301]], "relaxed_in": "r²SCAN", "starting_structure": "a calculated one, made by putting other elements into a structure from the Materials Project or the Crystallography Open Database and relaxing it with the learned potential PET-OMat"}, "values": {"electronic_permittivity": 5.71, "refractive_index": 2.39, "principal_refractive_indices": [2.369, 2.401, 2.401], "birefringence": 0.032, "reflectance_below_the_gap": 0.168, "electronic_polarisability_Å3_per_formula_unit": 25.8, "electronic_permittivity_tensor": [[5.77, 0, 0], [0, 5.77, 0], [0, 0, 5.61]], "born_charges_e": [{"site": "Ag1", "mean": 1.04, "tensor": [[1.02, -0.06, 0], [0.06, 1.02, 0], [0, 0, 1.07]]}, {"site": "Ag2", "mean": 1.11, "tensor": [[1.28, 0.06, 0], [-0.06, 1.28, 0], [0, 0, 0.76]]}, {"site": "Mn", "mean": 2.03, "tensor": [[1.94, -0.23, 0], [0.23, 1.94, 0], [0, 0, 2.21]]}, {"site": "Ge", "mean": 3.02, "tensor": [[2.98, -0.08, 0], [0.08, 2.98, 0], [0, 0, 3.09]]}, {"site": "S", "mean": -1.8, "tensor": [[-1.65, 0.32, 0.2], [0.16, -1.96, -0.66], [0.09, -0.62, -1.78]]}]}, "ground_state": {"method": "r²SCAN", "program": "dft", "energy_above_hull_meV_per_atom": 0, "magnetic_order": "antiferromagnetic"}, "notes_on_the_results": {"notes": ["The remaining notes are on the crystal's structure and ground state.", "Without a U, the gap in r²SCAN of a compound with moments on an open d shell can be several times too narrow."]}, "run_times": {"this_property": ["HSE06 single point (16 atoms, 18 k-points, spin-polarised): 37 s on 16 vCPUs (AMD EPYC).", "HSE06 DFPT permittivity and Born charges with their ground state (16 atoms, 18 k-points, further k-points of its own for the field's response, spin-polarised): 9.5 min on 32 vCPUs (AMD EPYC).", "Together these used 5.2 vCPU-hours."]}}